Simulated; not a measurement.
{"formula": "La6CoNiAg2", "space_group": "R-3", "property": "pair of antisites", "of": {"defect": "two of Ag, Co, La and Ni on each other's sites", "charge": 0}, "method": {"name": "r²SCAN supercell, relaxed in a fixed cell", "program": "dft", "known_error": "It wasn't checked against measurement; in our tests larger cells changed it by up to 0.52 eV, and may change it by more where the two atoms aren't neighbours or leave their sites."}, "notes": ["The remaining notes are on the crystal's structure and ground state.", "r²SCAN puts the magnetic metals Cr, Fe and Co too low in energy beside many of their compounds, so one that has been made can seem unstable, most of all where that element is among its competing phases."], "structure": {"cell": {"a": 7.684, "c": 17.44}, "sites": [["La", "18f", 0.0064, 0.407, 0.7496], ["Co", "3a", 0, 0, 0], ["Ni", "3b", 0, 0, 0.5], ["Ag", "6c", 0, 0, 0.2507]], "relaxed_in": "r²SCAN", "starting_structure": "a calculated one from the Alexandria database"}, "values": {"energy_to_exchange_two_nearby_atoms_eV": null}, "ground_state": {"method": "r²SCAN", "program": "dft", "energy_above_hull_meV_per_atom": 86, "magnetic_order": "none"}, "notes_on_the_results": {"notes": ["Its energy isn't settled. Of the 19 atoms over 5.3 Å away, it moves 12 by more than the 0.5 Å that is allowed. The largest such move is La's 1.74 Å, so the supercell may be too small for it, or the crystal unstable. The crystal itself has a lower form, into which the defect lets it relax. With both atoms back on their own sites, the supercell of 50 atoms relaxes to 12 meV per atom under the crystal, or 0.58 eV in all. There La has moved furthest, by 1.81 Å, and to within 0.1 Å the space group is P1. A pair that lies 0.98 eV above the cheapest fails a check. Of the 22 atoms over 5.3 Å away, it moves 13 by more than the 0.5 Å that is allowed. The largest such move is La's 1.63 Å, so the supercell may be too small for it, or the crystal unstable. The crystal itself has a lower form, into which the defect lets it relax. With both atoms back on their own sites, the supercell of 50 atoms relaxes to 23 meV per atom under the crystal, or 1.17 eV in all. There La has moved furthest, by 2.73 Å, and to within 0.1 Å the space group is P1. In a supercell of 50 atoms that repeats every 10.6 Å, the calculation gave −0.28 eV for the exchange of Ag–Co (4.37 Å). The swap is set against the supercell relaxed without it, which lies 0.58 eV under the undistorted crystal. A lone swap's energy in this crystal may be very different, so nothing here counts as a value. A learned potential (PET-OMat) finds the crystal itself ready to distort, as DFT does, so DFT started from the undistorted crystal. Other minima weren't looked for, and one may be lower. Ag–La (3.10 Å), La–Ni (2.79 Å) and Co–La (2.72 Å) don't count, since on relaxing one of the two atoms goes back to its own site."]}, "run_times": {"this_property": ["The learned potential PET-OMat, relaxations of a supercell with an antisite pair, 2 runs (50 atoms): 46 s (8 defect positions) and 49 s (6 defect positions) on 16 vCPUs (Intel Xeon).", "r²SCAN relaxation in a fixed cell, 22 runs (50 atoms, 12 k-points): from 3.6 min (16 steps) to 26 min (spin-polarised, 5 steps) on 16 vCPUs, summing to 3.9 h.", "r²SCAN single point, 32 runs: from 86 s (10 atoms, 600 k-points) to 22 min (50 atoms, 12 k-points, spin-polarised) on 16 vCPUs, summing to 4.1 h.", "r²SCAN single point (10 atoms, 60 k-points): 32 s on 4 vCPUs (Intel Xeon).", "r²SCAN single point (50 atoms, 120 k-points, spin-polarised): 31 min on 32 vCPUs (Intel Xeon).", "Together these used 145 vCPU-hours.", "Its runs, timed or not, include those on the perfect crystal."]}}